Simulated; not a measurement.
{"formula": "Ca4Cu2Au5", "space_group": "P2/m", "property": "relaxed structure and formation energy", "method": {"name": "r²SCAN", "program": "dft", "known_error": "On alloys and other crystals with few anions or none in our tests, it missed measured formation enthalpies by 0.05 eV per atom and volumes by 1.5% on average. Its competing phases and elements may have used any of our builds. Put on one zero, their energies agreed within 0.13 meV per atom in nine of ten, but about one magnetic run in fifty ended in another state."}, "notes": ["A learned potential took the relaxation's first steps, and DFT finished it. No distortion of lower symmetry was looked for, except any that an order of spins or orbitals brings, so the crystal may be unstable against one.", "The values with spin–orbit coupling rest on a further run, with no atom moved. All the others leave it out.", "The hull is built from a list of measured and predicted phases of these elements, in the same method. Most of those were relaxed by a learned potential and then loosely by DFT, which in a few left the potential's cell as it was.", "In our tests the cohesive energies of 22 transition metals missed by 0.4 eV per atom on average, and a compound carries its elements' errors in proportion.", "The states at the Fermi level are averaged over about 0.1 eV.", "A label such as Ca1 counts that element's sites, in the structure's order.", "The formation energy is relative to fcc Ca, fcc Cu and fcc Au.", "Our list of phases has no other structure of this formula, so none was compared."], "structure": {"cell": {"a": 7.206, "b": 4.004, "c": 8.363, "beta": 90.58}, "sites": [["Ca", "2m", 0.2441, 0, 0.6098], ["Ca", "2m", 0.2812, 0, 0.1309], ["Cu", "2n", 0.425, 0.5, 0.3753], ["Au", "1b", 0, 0.5, 0], ["Au", "2n", 0.072, 0.5, 0.3418], ["Au", "2n", 0.366, 0.5, 0.8671]], "relaxed_in": "r²SCAN", "before_relaxation": {"source": "a calculated one from the Alexandria database", "space_group": "P2/m", "cell": {"a": 7.239, "b": 4.105, "c": 8.402, "beta": 91.23}, "sites": [["Ca", "2m", 0.2465, 0, 0.6064], ["Ca", "2m", 0.2811, 0, 0.1307], ["Cu", "2n", 0.4225, 0.5, 0.3743], ["Au", "1b", 0, 0.5, 0], ["Au", "2n", 0.0656, 0.5, 0.3399], ["Au", "2n", 0.364, 0.5, 0.8662]]}}, "values": {"formation_energy_eV_per_atom": -0.61, "energy_above_hull_meV_per_atom": 70, "cohesive_energy_eV_per_atom": 3.63, "band_gap_eV": 0.0, "states_at_fermi_level_per_eV_per_atom": 0.32, "unenhanced_sommerfeld_coefficient_mJ_per_K2_per_mol_of_atoms": 0.74, "density_g_per_cm3": 8.76, "volume_Å3_per_atom": 21.93, "magnetic_order": "none", "formation_energy_with_spin_orbit_eV_per_atom": -0.611, "band_gap_with_spin_orbit_eV": 0.0, "states_at_fermi_level_with_spin_orbit_per_eV_per_atom": 0.33, "dimensions_of_bonding": 3, "is_polar": false, "nearest_neighbours_Å": {"Cu–Cu": 2.34, "Cu–Au": 2.54, "Au–Au": 2.85, "Ca–Au": 3.04, "Ca–Cu": 3.04}, "neighbours": {"Ca1": "6 Au (4 at 3.06 and 2 at 3.24 Å) and 4 Cu (2 at 3.10 and 2 at 3.11 Å)", "Ca2": "2 Cu at 3.04 Å and 8 Au at 3.04 to 3.24 Å", "Cu": "1 Cu at 2.34 Å, 2 Au at 2.54 and 2.56 Å and 6 Ca (2 at 3.04, 2 at 3.10 and 2 at 3.11 Å)", "Au1": "4 Au (2 at 2.87 and 2 at 2.90 Å) and 4 Ca at 3.04 Å", "Au2": "1 Cu at 2.56 Å, 2 Au at 2.85 and 2.90 Å and 6 Ca (2 at 3.06, 2 at 3.07 and 2 at 3.24 Å)", "Au3": "1 Cu at 2.54 Å, 2 Au at 2.87 and 2.93 Å and 6 Ca (2 at 3.05, 2 at 3.06 and 2 at 3.24 Å)"}, "shortest_distances_of_other_pairs_Å": {"Ca–Ca": 3.86}, "lowest_mixture_of_other_formulas": [{"formula": "Ca7Au10", "space_group": "Cmce", "share_of_atoms": 0.515, "formation_energy_eV_per_atom": -0.817, "structure_is_by_analogy": true}, {"formula": "CaAu", "space_group": "P2_1/m", "share_of_atoms": 0.303, "formation_energy_eV_per_atom": -0.853, "structure_is_by_analogy": true}, {"formula": "Cu", "share_of_atoms": 0.182}], "energy_above_that_mixture_meV_per_atom": 70}, "notes_on_the_results": {"notes": ["No lower state came from starting with parallel spins."]}, "run_times": {"relaxation_and_ground_state": ["The learned potential PET-MAD, first guess at the structure, which DFT may not use (11 atoms): 9 s on 4 vCPUs (Intel Xeon).", "r²SCAN single point, 2 runs (11 atoms): 22 s (40 k-points, spin-polarised) and 23 s (140 k-points, light settings) on 4 vCPUs (Intel Xeon).", "r²SCAN single point, 3 runs (11 atoms): from 8 s to 34 s (both of those: 140 k-points, spin-polarised, light settings) on 16 vCPUs, summing to 68 s.", "r²SCAN relaxation (11 atoms, 168 k-points, 5 steps): 30 s on 16 vCPUs (Intel Xeon).", "r²SCAN single point with band energies (11 atoms, 192 k-points, bands at 261 k-points): 17 s on 16 vCPUs (Intel Xeon).", "r²SCAN single point with density of states (11 atoms, 72 k-points, 576-point k-mesh for the density of states): 10 s on 16 vCPUs (AMD EPYC).", "r²SCAN+SOC single point with density of states (11 atoms, 72 k-points, 576-point k-mesh for the density of states): 53 s on 16 vCPUs (AMD EPYC).", "Together these used 51 vCPU-minutes."]}}